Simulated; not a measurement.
{"what": "Modifying a surface, as before an etch: added HF, on bare rutile SnO₂(110)", "coverage": "2 HF molecules in the cell, which is 1.6 per nm², or 1/3 for each (1×1) cell of the unreconstructed face", "series": "The coverage changes, through 1, 2, 3, 4, 6 and 9 in the cell.", "method": "Plane-wave PAW DFT in our DFT code, with a smooth cutoff centred on 570 eV, a Γ-centred 2×2 mesh, a dipole correction, and Gaussian smearing of 0.02 eV, extrapolated to zero. Slabs and gases were relaxed in r²SCAN+rVV10. RPBE, rev-vdW-DF2 and HSE06 are single points on the r²SCAN+rVV10 structures and lattice, and of those only rev-vdW-DF2 has dispersion. The cell keeps the untreated lattice, so a modified layer can be strained. Energies have no zero-point, thermal or spin–orbit terms, and none is a barrier. Each slab's energy had a search for lower electronic states, spin-polarised ones included (a lighter one in HSE06). Each gas is the lowest of a few shapes, in each functional's own lowest spin, which needn't be the measured ground state.", "starting_surface": "Sn₄₈O₉₆, over 128.8 Å². The slab was cut from the bulk crystal, with 4 trilayers, of which the lowest 2 are held. Its back is bare and relaxed. Binding on this face changes with the number of layers. On the bare slab, split water is bound about 0.1 eV (6%) more weakly than with five or six.", "search": "Basin hopping with short anneals, on the learned potentials PET-MAD-XS and PET-MAD-S (1.6), which have no spin, tried 5,228 structures, with the added atoms on the surface, in its bonds and beneath it. The lowest structures with other added elements were also tried here, first on a learned potential. The surface's own atoms could move, but none was added or lost. A structure didn't count if a molecule had come off (but for a hydride that hydrogen bonds hold), if two like added atoms had bonded, if one lay among the held atoms, or if it stood over 6 Å above the starting top. DFT calculated 17 of them and relaxed 9, with PET-MAD-S choosing the optimiser's steps. The lowest in this cell needn't be the real surface's form, nor one that it can reach.", "known_errors": "This surface's values haven't been checked against measurements. On elemental metals, r²SCAN+rVV10 overbound 14 measured adatoms by a mean 12% of their bonds (0.41 eV), and RPBE erred by 5%. Against nine measured enthalpies of reactions among main-group gases, the bare electronic energies were off by a mean 2% (0.16 eV) in r²SCAN+rVV10, 8% in RPBE, 5% in rev-vdW-DF2 and 2% in HSE06. Against four of tungsten's fluorides, which also lack spin–orbit coupling, r²SCAN+rVV10 overbound by a mean 7% (0.9 eV). Removal energies haven't been checked against measurements, and aren't etch rates. They can jump by several eV between coverages, with how well the hole heals. Of about 1,600 whose remaining atoms another calculation also reached, a fifth were over 10% lower with the rest in its lowest known form. RPBE's removal energies can be far below the others'. In one test each on Si, TiN and HfO₂, relaxing the slabs in RPBE at its own volume raised them by 1, 5 and 19% (up to 0.65 eV), which closed under a fifth of that difference. A second search, twice as hard and from another seed, ended over 0.05 eV a cell above or below the first in 3 of 78 plain overlayers, and in 33 of 76 rebuilt layers. Those 33 differed by a median 3% of the mean reaction energy (0.04 eV), and four by over 10%. On the same structures and one k-point, VASP differed from our DFT code by a mean 0.7% in both 173 reaction energies (0.01 eV) and 100 removal energies (0.03 eV).", "lowest_structure_in_r²SCAN+rVV10": "The added atoms lie on the surface, and break none of its back bonds. Still whole: 0 of the 2 HF.", "reaction_energies_eV (negative is downhill)": [{"reaction": "HF(g) → HF(surface, split or whole)", "mean_from_the_starting_surface": {"r²SCAN+rVV10": -2.32, "RPBE": -1.51, "rev-vdW-DF2": -1.95, "HSE06": -2.03}, "methods_on_its_sign": "they agree", "mean_from_1_to_2_in_the_cell": {"r²SCAN+rVV10": -2.35, "RPBE": -1.52, "rev-vdW-DF2": -1.97, "HSE06": -2.06}}], "taking_off_an_atom": {"about": "The energy to take one atom of the surface into the gas, alone or with ligands from within 5 Å. PET-MAD-S ranked up to 12 unlike atoms that have enough within that reach, mostly with only their own and the nearest others, and DFT relaxed what the easiest of those left behind. That had no further search, so each value is an upper bound on its reaction's energy in this cell. A lone atom was taken from a modified site. Bonds and moves are net changes, since a like atom can drop into the hole. Only these products were tried.", "from_this_surface": [{"leaves_as": "H₂O(g)", "its_unpaired_electrons_in_r²SCAN+rVV10": 0, "energy_eV": {"r²SCAN+rVV10": 4.27, "RPBE": 3.2, "rev-vdW-DF2": 3.8, "HSE06": 3.95}, "methods_on_the_sign": "they agree", "bonds_cut": {"Sn–O": 3, "O–H": 2}, "net_bonds_gained_by_the_rest": {"Sn–F": 2}, "its_ligands": "It had none of its 2 ligands, and took 2 from other atoms.", "atoms_tried": 1, "largest_move_of_the_rest_Å": 3.08, "with_the_rest_in_its_lowest_known_form": {"about": "Another calculation reached a lower structure of the remaining atoms, as the surface with O replaced by 2 F (1 in the cell). Getting there from this one may take several hops, which weren't calculated.", "energy_eV": {"r²SCAN+rVV10": 2.47, "RPBE": 1.51, "rev-vdW-DF2": 2.11, "HSE06": 2.16}}}]}, "the_modified_layer": {"about": "All in r²SCAN+rVV10, as means over each group. For the surface's own atoms, two numbers are the values before and after the modification. Bonds are judged by distance. A back bond joins two of the starting surface's atoms, other than H and terminal groups, and counts as broken once it's 25% longer or another atom has gone into it. ICOHP (more negative for a stronger covalent bond, and not a bond energy) and the bond order ICOBI come from our DFT code's own, still provisional projection, and compare only between bonds of the same elements. Bader's charges are left out where their basins are in doubt. Löwdin's depend on the projection, and show only trends.", "added_atoms": [{"atoms": "2 F, bonded to 1 Sn", "height_over_those_Å": 1.91, "Bader_charge_e": -0.75, "Löwdin_charge_e": -0.56, "F–Sn": {"length_Å": 1.954, "ICOHP_eV": -5.38, "ICOBI": 0.51}}, {"atoms": "2 H, bonded to 1 O", "height_over_those_Å": 0.56, "Bader_charge_e": 0.64, "Löwdin_charge_e": 0.43, "H–O": {"length_Å": 0.976, "ICOHP_eV": -9.22, "ICOBI": 0.76}}], "lowest_and_highest_added_atom_over_the_starting_top_Å": [0.51, 0.56], "mean_distance_to_the_nearest_like_added_atom_Å": {"H": 6.71, "F": 6.71}, "the_surface's_atoms": [{"atoms": "2 O, bonded to 1 H of the added atoms", "rise_Å": 0.0, "Bader_charge_e": [-1.22, -1.26], "change_of_Löwdin_charge_e": 0.1, "back_bonds_an_atom": {"before": 2.0, "kept": 2.0}, "kept_back_bonds": {"to": "Sn", "length_Å": [1.978, 2.11], "ICOHP_eV": [-6.07, -4.16], "ICOBI": [0.688, 0.447]}}, {"atoms": "2 Sn, bonded to 1 F of the added atoms", "rise_Å": 0.17, "Bader_charge_e": [2.53, 2.64], "change_of_Löwdin_charge_e": 0.03, "back_bonds_an_atom": {"before": 5.0, "kept": 5.0}, "kept_back_bonds": {"to": "O", "length_Å": [2.035, 2.08], "ICOHP_eV": [-5.0, -4.5], "ICOBI": [0.572, 0.479]}}], "broken_back_bonds_in_the_cell": 0}, "levels_eV": {"about": "The edges are the highest filled and lowest empty levels on the mesh, from the vacuum over the top face. The whole slab's are often states of its untreated back, so the upper half's take only levels with a third or more of their weight above about the starting slab's middle, and can jump by 1 eV or more as a level crosses that share. They are a thin slab's, which may be surface states, and aren't the bulk's ionisation energy or electron affinity.", "edges": {"r²SCAN+rVV10": {"before": {"whole_slab": [-7.85, -6.41], "upper_half": [-7.85, -6.41]}, "after": {"whole_slab": [-7.89, -6.41], "upper_half": [-7.99, -6.41]}}, "HSE06": {"before": {"whole_slab": [-8.66, -6.23], "upper_half": [-8.66, -6.23]}, "after": {"whole_slab": [-8.7, -6.22], "upper_half": [-8.83, -6.22]}}}, "rise_of_the_vacuum_level_over_the_held_atoms'_potential": {"r²SCAN+rVV10": 0.05, "RPBE": 0.09, "rev-vdW-DF2": 0.07, "HSE06": 0.04}}, "other_structures": {"others_that_r²SCAN+rVV10_relaxed_to_within_0.01_to_0.2_eV_a_cell": 2, "some_with_other_sites_or_bonds (which needn't be the next lowest)": [{"r²SCAN+rVV10_energy_above_this_one_eV_a_cell": 0.47, "added_atoms": "2 H bonded to 1 O; 1 F bonded to 1 Sn; 1 F bonded to 2 Sn. Broken bonds of the surface's own: 2. New ones: 1."}]}, "structure": {"about": "Relaxed in r²SCAN+rVV10, in Cartesian Å, and without its 102 deepest atoms.", "cell": [[11.709, 0.0, 0.0], [4.018, 10.997, 0.0], [0.0, 0.0, 32.0]], "added": ["H 5.75 2.93 15.44", "H 13.62 8.43 15.44", "F 3.06 6.79 15.40", "F 6.90 1.29 15.40"], "others": ["O 5.29 3.59 14.88", "O 13.16 9.09 14.88", "O 2.66 1.82 14.87", "O 10.52 7.32 14.87", "O 4.02 10.96 14.87", "O 7.86 5.46 14.87", "Sn 1.30 0.92 13.74", "Sn 9.17 6.42 13.74", "O 11.80 2.66 13.66", "O 7.96 8.15 13.66", "O 5.36 6.32 13.61", "O 9.20 0.82 13.61", "O 2.71 4.47 13.61", "O 10.57 9.96 13.61", "Sn 3.86 2.72 13.60", "Sn 6.60 4.64 13.60", "Sn 11.72 8.22 13.60", "Sn 14.46 10.14 13.60", "O 6.52 10.20 13.55", "O 10.37 4.70 13.55", "Sn 3.29 6.46 13.48", "Sn 7.13 0.96 13.48", "O 5.05 1.04 13.39", "O 3.93 8.44 13.39", "O 12.92 6.54 13.39", "O 7.77 2.94 13.39", "Sn 9.79 2.75 13.30", "Sn 5.94 8.25 13.30", "Sn 8.55 10.08 13.30", "Sn 12.40 4.58 13.30", "O 5.20 3.73 12.31", "O 13.06 9.23 12.31", "O 2.52 1.87 12.24", "O 11.70 0.10 12.24", "O 7.86 5.60 12.24", "O 10.39 7.37 12.24", "O 3.33 6.40 11.41", "O 7.17 0.90 11.41", "O 9.83 2.74 11.31", "O 5.98 8.24 11.31", "O 8.56 10.04 11.31", "O 12.40 4.54 11.31"]}, "run_times": ["r²SCAN+rVV10 relaxation of the starting surface in our DFT code, with other functionals' single points (144 atoms): 1,096 s on 16 vCPUs (AMD EPYC).", "r²SCAN+rVV10 relaxations of a gas in our DFT code, with other functionals' single points, 2 runs (2 to 3 atoms): 800 to 1,851 s each on 8 vCPUs (AMD EPYC).", "relaxations with the treatment undone, on the learned potential PET-MAD-S (1.6): 63 s on 16 vCPUs (Intel Xeon).", "HSE06 single points in our DFT code, from r²SCAN+rVV10's states, 2 runs (144 to 148 atoms): 2,772 to 4,661 s each on 32 vCPUs (AMD EPYC 9755).", "basin hopping on the learned potentials PET-MAD-XS and PET-MAD-S (1.6), 2 runs (148 atoms): 1,784 to 2,174 s each on 16 vCPUs (AMD EPYC).", "r²SCAN+rVV10 relaxations of a coverage's candidates in our DFT code, with other functionals' single points, 2 runs (148 atoms): 913 to 2,812 s each on 16 vCPUs (AMD EPYC).", "relaxations with a learned potential, and not DFT (148 atoms): 1 s on one shared H100.", "r²SCAN+rVV10 relaxations of the surfaces that products leave behind, in our DFT code, with other functionals' single points (145 atoms): 1,701 s on 16 vCPUs (Intel Xeon)."]}